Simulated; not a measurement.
{"formula": "Ca2MgAu3", "space_group": "P-3m1", "property": "Bader charges", "method": {"name": "r²SCAN, with Bader's analysis of the density", "program": "our DFT code", "known_error": "In our tests on over 100 crystals, our DFT code's and VASP's mean charges of an element differed by 0.01 e in the median, and by about 0.3 e at most, in perchlorates, where our DFT code's match a calculation with all the electrons."}, "notes": ["Sites are numbered by element in the order of the structure's list, and are given only where an element's atoms differ by 0.05 e or more.", "A Bader charge is not an oxidation state: in a salt it's usually smaller, and in an alloy it also counts how the atoms share the space.", "Our own script averages the atoms' charges, and gives any maximum of the density on a bond between two like atoms of a non-metal or metalloid to those atoms.", "Electrons between the atoms, as in an electride, count as an atom's unless the density has a maximum there.", "The values leave out spin–orbit coupling."], "values": {"mean_charges_e": {"Ca": 1.4, "Mg": 1.53, "Au": -1.44}, "charges_of_unlike_sites_e": {"Au1": -1.45, "Au2": -1.48, "Au3": -1.39}, "mean_basin_volumes_Å3": {"Ca": 13.0, "Mg": 7.2, "Au": 32.3}}, "structure": {"cell": {"a": 4.993, "c": 12.059}, "sites": [["Ca", "1a", 0, 0, 0], ["Ca", "1b", 0, 0, 0.5], ["Ca", "2d", "1/3", "2/3", 0.1781], ["Mg", "2d", "1/3", "2/3", 0.6628], ["Au", "2c", 0, 0, 0.2539], ["Au", "2d", "1/3", "2/3", 0.4263], ["Au", "2d", "1/3", "2/3", 0.9043]], "relaxed_in": "r²SCAN", "starting_structure": "a calculated one from the Alexandria database"}, "ground_state": {"method": "r²SCAN", "program": "our DFT code", "energy_above_hull_meV_per_atom": 50, "magnetic_order": "none"}, "run_times": {"this_property": ["Our DFT code, r²SCAN single point with Bader charges (12 atoms, 400 k-points): 33 s on 4 vCPUs (AMD EPYC)."]}}